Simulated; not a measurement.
{"material": "amorphous SrTiO₃", "defect": "C in place of O", "method": "These results are calculated by density functional theory, in the hybrid HSE06 unless a key names another functional. The film is modelled by 6 periodic cells, with no surface, which were chosen from 8 for a low energy and a wide gap. First the learned potential PET-MAD-S 1.6 quenched them from the melt at about 60 K/ps, with springs to keep hot anions from pairing. r²SCAN then aged each by keeping whichever of over 100 local disturbances lowered it, and r²SCAN+rVV10 relaxed it to zero stress. Plain r²SCAN then relaxed its atoms once more. Each site is a random O atom of a cell. The film only relaxes about the defect, and isn't melted or annealed with it, so an impurity that was there during growth may be bonded otherwise. Our plane-wave PAW DFT code relaxed each charge at fixed volume and spin, first in r²SCAN (500 eV) from distorted starts and from the neighbouring charges' structures, and then in HSE06 (450 eV) from the best of those, at Γ. Spin–orbit coupling and zero-point motion are left out. Charged cells have Kumagai and Oba's correction, and vertical levels that of Gake et al., both in our own code, with the film's dielectric constants from perturbation theory in r²SCAN, at Γ in one to three of its cells.", "known_error": "In our tests, mostly on vacancies, H and main-group guests in oxides and nitrides, a site's thermodynamic level in HSE06 moved by 0.05 eV in VASP at the same structures (root mean square), by 0.2 in a cell four times as large, and by 0.2 with 60% more starts, which moved a mean of six sites by 0.1. Most hardly moved, and a few by 1 eV or more. Those starts moved HSE06's vertical levels by 0.4 eV, and formation energies in both HSE06 and r²SCAN by 0.2, apart from two sites in Si₃N₄. Where we compared them, HSE06's gaps of such cells lay from about 1.5 eV under measured ones (SiO₂ and AlN) to about 1 over (Nb₂O₅), so whether a level near an edge is in a real film's gap isn't settled.", "check_against_measurements": "In HSE06, eleven vertical levels in amorphous oxides were 0.9 eV from measured absorption, photoemission and detrapping energies (root mean square), which misses our bar of 0.6, though an absorption also has the attraction that these leave out. The error in a change was 1.2 eV, against 2.1 for predicting none. HSE06's thermodynamic levels in two silicate glasses failed against redox potentials in melts: under 80% of pairs were in order, and changes were worse than predicting none. A melt compensates each charge and these cells don't, and the errors follow the defect's charge, by about 1 eV for each unit.", "definitions": "A level is the Fermi level at which two relaxed charges are equal in energy, whatever barrier lies between them. A vertical level keeps the atoms of its first charge, and has no attraction between electron and hole. Each method's edges are its own highest filled and lowest empty levels of the same cell with nothing added. They can be tail states, and they and the film's own traps can lie on the miscoordinated atoms that a fast quench leaves. U is the level at which a charge gains an electron less that at which it loses one. It is given only at sites where every carrier is on or beside the defect, so its mean needn't be the difference of the mean levels. A carrier counts as spread if under about half of it lies in a sphere of 15 atoms' volume. So small a cell can't hold a shallow, hydrogen-like state. A state with no unpaired electron is spin-restricted. Each method has its own state of each charge, which is the lowest that it found, except that one with a spread carrier has to be 0.7 eV lower to count, and one with a carrier trapped elsewhere 0.5 eV. Charges that weren't tried can be lower, as the film itself can trap further carriers. A bond is any contact within 0.45 Å of the covalent radii's sum that no third atom bridges at over 80°. Formation energies have the Fermi level at the method's own valence edge, and exchange atoms with graphite and O₂ molecules. They leave out what the glass itself gained, where undoing the defect shows a gain. An atom's spin or share is that in its Voronoi cell.", "charges_tried": ["+2", "+1", "0", "−1", "−2"], "site": "5 of 6", "place_angstrom": [10.92, 5.05, 10.88], "bonds_of_the_O_that_was_there_in_r2scan": "Ti at 1.76, Sr at 2.57, Sr at 2.58 Å", "the_host_cells_atoms_by_number_of_bonds_in_r2scan": {"O": {"3": 14, "4": 40, "5": 9}, "Sr": {"4": 1, "6": 6, "7": 7, "8": 6, "9": 1}, "Ti": {"4": 6, "5": 13, "6": 2}}, "structure_before_relaxing_made_from_the_r2scan_host": {"lattice_angstrom": [[11.443, -0.013, 0.258], [-0.013, 11.755, 0.072], [0.257, 0.072, 11.609]], "positions_angstrom": {"O1": [4.34, 10.7, 6.06], "O2": [10.45, 4.38, 7.24], "O3": [7.35, 6.31, 5.52], "O4": [7.65, 3.07, 11.07], "O5": [8.43, 11.63, 3.08], "O6": [7.94, 4.73, 8.48], "O7": [0.7, 8.06, 2.17], "O8": [5.87, 0.9, 9.44], "O9": [1.6, 5.86, 6.23], "O10": [5.64, 9.7, 1.68], "O11": [1.73, 10.76, 7.33], "O12": [8.86, 8.79, 3.14], "O13": [4.1, 3.38, 1.82], "O14": [6.1, 6.74, 1.42], "O15": [4.25, 10.27, 8.9], "O16": [2.01, 8.02, 4.52], "O17": [1.62, 9.99, 0.01], "O18": [11.07, 3.3, 2.22], "O19": [4.12, 8.38, 11.64], "O20": [3.61, 1.68, 7.8], "O21": [8.29, 1.1, 8.62], "O22": [6.29, 0.63, 0.4], "O23": [1.92, 2.21, 3.44], "O24": [8.32, 4.06, 1.99], "O25": [9.1, 7.48, 9.55], "O26": [6.93, 8.7, 7.88], "O27": [6.78, 1.25, 5.83], "O28": [1.42, 7.29, 11.26], "O29": [10.83, 2.08, 9.35], "O30": [1.5, 4.2, 8.92], "O31": [3.28, 1.31, 10.6], "O32": [2.77, 9.96, 2.52], "O33": [6.41, 3.87, 4.33], "O34": [11.38, 11.18, 10.35], "O35": [10.83, 11.77, 7.63], "O36": [3.12, 6.99, 1.96], "O37": [9.72, 2.62, 4.62], "O38": [10.05, 9.52, 0.48], "O39": [3.29, 8.16, 7.22], "O40": [9.75, 6.94, 1.4], "O41": [9.05, 0.6, 10.99], "O42": [6.82, 9.38, 10.59], "O43": [9.16, 10.25, 9.05], "O44": [3.76, 3.14, 5.32], "O45": [4.75, 3.79, 9.49], "O46": [4.45, 5.95, 5.08], "O47": [1.23, 6.91, 8.7], "O48": [-0.01, 8.61, 6.85], "O49": [5.95, 3.65, 6.85], "O50": [1.03, 10.86, 4.77], "O51": [1.07, 2.55, 6.78], "O52": [9.89, 10.51, 5.44], "O53": [0.07, 0.87, 0.72], "O54": [2.14, 4.75, 11.5], "O55": [11.34, 10.33, 2.57], "O56": [6.95, 10.01, 5.02], "O57": [4.85, 1.55, 3.76], "O58": [4.7, 8.03, 3.62], "O59": [6.16, 5.99, 10.2], "O60": [2.41, 4.99, 3.53], "O61": [5.42, 6.05, 7.55], "O62": [10.15, 5.37, 3.9], "Sr63": [5.04, 10.84, 3.7], "Sr64": [5.62, 8.16, 5.9], "Sr65": [10.92, 0.76, 3.5], "Sr66": [7.92, 6.43, 3.09], "Sr67": [4.25, 5.22, 0.27], "Sr68": [1.53, 0.77, 8.87], "Sr69": [3.31, 4.34, 7.3], "Sr70": [9.17, 6.46, 7.28], "Sr71": [0.46, 4.13, 4.95], "Sr72": [6.42, 2.5, 1.97], "Sr73": [8.48, 2.77, 6.85], "Sr74": [2.6, 0.95, 5.59], "Sr75": [4.97, 7.93, 9.34], "Sr76": [6.53, 11.28, 7.51], "Sr77": [7.78, 10.48, 0.9], "Sr78": [8.44, 5.74, 11.17], "Sr79": [11.22, 8.72, 9.87], "Sr80": [4.69, 10.92, 11.26], "Sr81": [1.95, 2.4, 0.84], "Sr82": [0.48, 5.67, 1.74], "Sr83": [10.16, 2.73, 11.69], "Ti84": [7.4, 1.41, 10.54], "Ti85": [1.54, 7.42, 6.98], "Ti86": [4.41, 1.97, 9.35], "Ti87": [3.33, 3.31, 3.5], "Ti88": [9.64, 3.79, 3.23], "Ti89": [9.81, 0.26, 9.21], "Ti90": [7.98, 8.91, 9.33], "Ti91": [11.54, 3.4, 8.27], "Ti92": [1.34, 9.54, 3.39], "Ti93": [11.37, 10.42, 6.56], "Ti94": [3.36, 10.01, 7.39], "Ti95": [6.2, 4.89, 8.77], "Ti96": [5.63, 2.43, 5.22], "Ti97": [8.51, 10.29, 4.24], "Ti98": [2.12, 8.31, 0.69], "Ti99": [4.94, 8.05, 1.75], "Ti100": [3.2, 6.8, 3.87], "Ti101": [0.03, 10.91, 0.3], "Ti102": [1.11, 5.52, 10.19], "Ti103": [10.31, 8.51, 1.99], "Ti104": [5.98, 5.17, 5.72], "C105": [10.92, 5.05, 10.88]}}, "gap_in_hse06_ev": 4.97, "gap_in_r2scan_ev": 3.64, "levels": [{"charges": "+2/+1", "above_valence_edge_in_hse06_ev": 2.59, "below_conduction_edge_in_hse06_ev": 2.37, "above_valence_edge_in_r2scan_ev": 1.85}, {"charges": "+1/0", "above_valence_edge_in_hse06_ev": 3.2, "below_conduction_edge_in_hse06_ev": 1.76, "above_valence_edge_in_r2scan_ev": 2.46}, {"charges": "0/−1", "above_valence_edge_in_hse06_ev": 4.17, "below_conduction_edge_in_hse06_ev": 0.8, "above_valence_edge_in_r2scan_ev": 3.25}, {"charges": "−1/−2", "above_valence_edge_in_hse06_ev": 3.51, "below_conduction_edge_in_hse06_ev": 1.45, "above_valence_edge_in_r2scan_ev": 2.81}, {"charges": "0/−2", "above_valence_edge_in_hse06_ev": 3.84, "below_conduction_edge_in_hse06_ev": 1.13, "above_valence_edge_in_r2scan_ev": 3.03}], "vertical_levels": [{"from_charge": "+2", "to_charge": "+1", "above_valence_edge_in_hse06_ev": 3.84, "below_conduction_edge_in_hse06_ev": 1.13}, {"from_charge": "+1", "to_charge": "+2", "above_valence_edge_in_hse06_ev": 1.54, "below_conduction_edge_in_hse06_ev": 3.43}, {"from_charge": "+1", "to_charge": "0", "above_valence_edge_in_hse06_ev": 4.64, "below_conduction_edge_in_hse06_ev": 0.33}, {"from_charge": "0", "to_charge": "+1", "above_valence_edge_in_hse06_ev": 2.1, "below_conduction_edge_in_hse06_ev": 2.87}, {"from_charge": "0", "to_charge": "−1", "above_valence_edge_in_hse06_ev": 5.25, "below_conduction_edge_in_hse06_ev": -0.28, "notes_on_hse06": ["Here it lies within the conduction band."]}, {"from_charge": "−1", "to_charge": "0", "above_valence_edge_in_hse06_ev": 1.72, "below_conduction_edge_in_hse06_ev": 3.24}, {"from_charge": "−1", "to_charge": "−2", "above_valence_edge_in_hse06_ev": 4.68, "below_conduction_edge_in_hse06_ev": 0.28}, {"from_charge": "−2", "to_charge": "−1", "above_valence_edge_in_hse06_ev": 2.33, "below_conduction_edge_in_hse06_ev": 2.63}], "u_by_charge_in_hse06_ev": {"+1": 0.61, "0": 0.97, "−1": -0.66}, "states_in_hse06": [{"charge": "+2", "unpaired_electrons": 2, "carriers": "on or beside the defect", "lowest_of_the_charges_tried_at_fermi_levels": "below 2.59 eV", "formation_energy_in_r2scan_ev": 3.04, "correction_included_in_hse06_ev": 0.36, "bonds_of_the_added_C": "O at 1.24, Ti at 1.96, Sr at 2.77, Sr at 2.96 Å", "new_bonds_between_anions": ["O40–C105 at 1.24 Å"], "atoms_with_most_spin": [{"atom": "C105", "spin": 0.94}, {"atom": "Ti102", "spin": 0.41, "from_the_added_atom_angstrom": 2.0, "bonds": "O at 1.80, O at 1.93, O at 1.96, C at 1.96, O at 2.09 Å"}, {"atom": "O40", "spin": 0.3, "from_the_added_atom_angstrom": 1.2, "bonds": "C at 1.24, Ti at 2.23, Sr at 2.86, Sr at 3.02 Å"}], "other_minima": [{"uncorrected_energy_over_this_in_hse06_ev": 0.03, "unpaired_electrons": 0}, {"uncorrected_energy_over_this_in_hse06_ev": 0.08, "unpaired_electrons": 2}], "unpaired_electrons_tried_in_either_method": [0, 2], "starts": {"HSE06": 3, "r²SCAN": 23}, "largest_force_ev_per_angstrom": 0.026, "relaxed_positions_of_atoms_that_moved_over_0.15_angstrom": {"O1": [4.39, 10.53, 6.06], "O2": [10.17, 4.28, 7.17], "O5": [8.49, 11.4, 3.12], "O6": [7.83, 4.7, 8.62], "O7": [1.0, 8.04, 2.03], "O9": [1.45, 6.02, 6.19], "O10": [5.99, 9.62, 1.95], "O11": [1.78, 10.89, 7.26], "O12": [9.29, 8.59, 3.25], "O13": [3.92, 3.42, 1.74], "O14": [6.55, 6.86, 1.22], "O16": [2.42, 8.06, 4.35], "O17": [1.76, 9.87, 0.04], "O19": [4.43, 8.67, 11.8], "O20": [3.66, 1.5, 7.66], "O21": [8.2, 1.05, 8.5], "O25": [8.92, 7.54, 9.6], "O27": [6.53, 1.19, 5.69], "O28": [2.51, 7.1, 10.84], "O29": [10.63, 2.08, 9.31], "O30": [-0.57, 4.7, 9.89], "O31": [3.14, 1.37, 10.46], "O32": [3.08, 10.41, 2.85], "O34": [11.5, 11.2, 10.24], "O36": [3.36, 6.91, 1.84], "O38": [10.26, 9.55, 0.55], "O39": [3.13, 8.18, 7.4], "O40": [10.03, 6.89, 1.21], "O42": [6.83, 9.61, 10.58], "O45": [4.53, 3.8, 9.34], "O46": [4.4, 5.94, 5.26], "O47": [0.93, 6.8, 8.73], "O51": [1.2, 3.38, 7.68], "O52": [10.01, 10.6, 5.41], "O54": [1.77, 4.61, 11.41], "O55": [11.55, 10.28, 2.69], "O56": [7.15, 9.84, 5.08], "O57": [4.76, 1.72, 3.67], "O58": [5.13, 7.57, 3.53], "O59": [5.95, 5.9, 10.22], "O60": [2.54, 4.98, 3.62], "O62": [10.32, 5.33, 3.86], "Sr63": [5.6, 11.13, 3.74], "Sr67": [3.91, 5.13, 0.03], "Sr68": [1.41, 1.01, 8.64], "Sr69": [3.26, 4.54, 7.2], "Sr70": [9.0, 6.42, 7.38], "Sr71": [0.43, 4.07, 5.21], "Sr72": [6.32, 2.74, 1.9], "Sr73": [8.39, 2.65, 6.68], "Sr74": [2.86, 0.68, 5.33], "Sr76": [6.36, 11.33, 7.57], "Sr78": [8.2, 5.67, 11.06], "Sr79": [11.04, 8.81, 9.74], "Sr82": [0.8, 5.55, 2.08], "Ti85": [1.42, 7.45, 7.1], "Ti86": [4.31, 1.96, 9.23], "Ti89": [9.7, 0.31, 9.09], "Ti91": [11.05, 3.7, 8.61], "Ti92": [1.73, 9.61, 3.45], "Ti96": [5.5, 2.53, 5.23], "Ti97": [8.69, 10.1, 4.28], "Ti98": [2.45, 8.19, 0.55], "Ti99": [5.31, 8.01, 1.71], "Ti100": [3.47, 6.71, 3.78], "Ti101": [0.2, 10.9, 0.08], "Ti102": [0.89, 5.85, 10.44], "Ti103": [10.73, 8.79, 2.14], "C105": [11.07, 6.76, 11.88]}}, {"charge": "+1", "unpaired_electrons": 1, "carriers": "on or beside the defect", "lowest_of_the_charges_tried_at_fermi_levels": "above 2.59 eV and below 3.20 eV", "formation_energy_in_r2scan_ev": 4.89, "correction_included_in_hse06_ev": 0.03, "bonds_of_the_added_C": "O at 1.33, Ti at 2.00, Ti at 2.06 Å", "new_bonds_between_anions": ["O30–C105 at 1.33 Å"], "atoms_with_most_spin": [{"atom": "C105", "spin": 0.53}, {"atom": "O30", "spin": 0.21, "from_the_added_atom_angstrom": 1.3, "bonds": "C at 1.33, Ti at 2.10, Sr at 2.54, Sr at 2.54 Å"}, {"atom": "Ti102", "spin": 0.17, "from_the_added_atom_angstrom": 2.0, "bonds": "O at 1.74, O at 1.79, O at 1.86, C at 2.00 Å"}], "other_minima": [{"uncorrected_energy_over_this_in_hse06_ev": 0.07, "unpaired_electrons": 1}, {"uncorrected_energy_over_this_in_hse06_ev": 0.25, "unpaired_electrons": 1}], "unpaired_electrons_tried_in_either_method": [1, 3], "starts": {"HSE06": 3, "r²SCAN": 22}, "largest_force_ev_per_angstrom": 0.028, "relaxed_positions_of_atoms_that_moved_over_0.15_angstrom": {"O2": [10.24, 4.24, 7.16], "O5": [8.32, 11.48, 3.17], "O9": [1.34, 6.1, 6.52], "O10": [5.7, 9.71, 1.83], "O11": [1.79, 10.94, 7.22], "O12": [8.98, 8.69, 3.09], "O20": [3.74, 1.41, 7.69], "O24": [8.32, 4.05, 2.14], "O27": [6.59, 1.21, 5.69], "O28": [1.42, 7.52, 11.29], "O30": [-1.04, 4.73, 10.0], "O32": [2.7, 9.75, 2.38], "O33": [6.2, 3.93, 4.31], "O35": [10.84, 11.93, 7.56], "O39": [3.15, 8.3, 7.21], "O44": [3.62, 3.19, 5.4], "O45": [4.78, 3.67, 9.39], "O46": [4.34, 5.99, 5.2], "O47": [3.13, 6.11, 9.42], "O48": [0.12, 8.76, 6.9], "O51": [1.24, 3.18, 7.52], "O52": [10.04, 10.51, 5.38], "O54": [2.0, 4.68, 11.61], "O56": [7.17, 9.87, 5.12], "O57": [4.67, 1.66, 3.78], "O58": [4.8, 7.85, 3.61], "Sr63": [5.66, 11.19, 3.8], "Sr68": [1.45, 0.97, 8.74], "Sr69": [3.21, 4.63, 7.41], "Sr70": [9.06, 6.36, 7.33], "Sr71": [0.49, 4.11, 5.22], "Sr72": [6.32, 2.66, 1.98], "Sr73": [8.42, 2.66, 6.74], "Sr74": [2.77, 0.84, 5.44], "Sr78": [8.31, 5.83, 11.17], "Sr82": [0.6, 5.63, 1.92], "Ti85": [1.6, 7.76, 6.34], "Ti91": [11.16, 3.71, 8.58], "Ti93": [11.45, 10.59, 6.57], "Ti96": [5.48, 2.53, 5.29], "Ti97": [8.66, 10.14, 4.25], "Ti98": [2.22, 8.5, 0.78], "Ti102": [1.68, 5.92, 10.36], "Ti103": [10.37, 8.41, 1.89], "C105": [11.41, 5.41, 9.71]}}, {"charge": "0", "unpaired_electrons": 0, "carriers": "on or beside the defect", "lowest_of_the_charges_tried_at_fermi_levels": "above 3.20 eV and below 3.84 eV", "formation_energy_in_r2scan_ev": 7.35, "bonds_of_the_added_C": "O at 1.40, Ti at 1.92, Ti at 2.18, Ti at 2.68, Sr at 2.79 Å", "new_bonds_between_anions": ["O40–C105 at 1.40 Å"], "other_minima": [{"uncorrected_energy_over_this_in_hse06_ev": 0.15, "unpaired_electrons": 0}], "unpaired_electrons_tried_in_either_method": [0, 2], "starts": {"HSE06": 2, "r²SCAN": 26}, "largest_force_ev_per_angstrom": 0.025, "relaxed_positions_of_atoms_that_moved_over_0.15_angstrom": {"O1": [4.45, 10.49, 6.09], "O2": [10.23, 4.29, 7.25], "O5": [8.48, 11.37, 3.11], "O7": [1.15, 8.08, 2.13], "O8": [5.82, 1.0, 9.63], "O9": [1.46, 6.0, 6.19], "O10": [5.82, 9.69, 1.79], "O11": [1.79, 10.88, 7.19], "O12": [9.36, 8.59, 3.03], "O14": [6.53, 6.91, 1.26], "O16": [2.38, 8.1, 4.37], "O17": [1.57, 9.67, -0.07], "O19": [4.28, 8.62, 11.82], "O20": [3.76, 1.4, 7.69], "O22": [6.37, 0.67, 0.54], "O24": [8.36, 4.07, 2.14], "O25": [8.9, 7.53, 9.53], "O26": [6.81, 8.84, 7.88], "O27": [6.58, 1.14, 5.79], "O28": [2.71, 6.93, 10.65], "O29": [10.65, 2.11, 9.33], "O30": [-0.55, 4.75, 10.0], "O31": [3.13, 1.36, 10.48], "O32": [3.02, 10.58, 2.99], "O34": [11.49, 11.26, 10.22], "O36": [3.33, 6.78, 1.83], "O38": [10.17, 9.65, 0.45], "O39": [3.13, 8.18, 7.42], "O40": [10.26, 6.74, 1.32], "O42": [6.79, 9.56, 10.56], "O44": [3.63, 3.03, 5.42], "O45": [4.57, 3.78, 9.34], "O47": [0.91, 6.82, 8.71], "O51": [1.28, 3.41, 7.8], "O54": [1.76, 4.55, 11.55], "O55": [11.6, 10.26, 2.5], "O56": [7.19, 9.53, 4.8], "O58": [4.98, 7.75, 3.51], "O59": [6.0, 5.89, 10.22], "O60": [2.49, 4.95, 3.68], "O62": [10.28, 5.25, 4.02], "Sr63": [5.61, 11.02, 3.74], "Sr66": [8.14, 6.49, 3.1], "Sr67": [3.93, 5.05, 0.04], "Sr68": [1.43, 1.01, 8.6], "Sr69": [3.29, 4.58, 7.2], "Sr71": [0.47, 4.02, 5.27], "Sr72": [6.34, 2.7, 1.99], "Sr73": [8.43, 2.63, 6.8], "Sr74": [2.85, 0.54, 5.17], "Sr75": [4.83, 7.93, 9.48], "Sr76": [6.29, 11.37, 7.7], "Sr78": [8.29, 5.71, 11.06], "Sr79": [11.07, 8.78, 9.81], "Sr82": [0.72, 5.5, 2.1], "Ti85": [1.41, 7.45, 7.11], "Ti91": [11.11, 3.76, 8.72], "Ti92": [1.64, 9.65, 3.38], "Ti96": [5.5, 2.44, 5.31], "Ti97": [8.75, 9.96, 4.15], "Ti98": [2.25, 7.99, 0.48], "Ti99": [5.21, 8.03, 1.67], "Ti100": [3.4, 6.76, 3.76], "Ti101": [0.15, 10.91, 0.09], "Ti102": [1.02, 5.91, 10.52], "Ti103": [10.84, 8.57, 1.8], "C105": [11.49, 7.06, 11.96]}}, {"charge": "−1", "unpaired_electrons": 1, "carriers": "on or beside the defect", "formation_energy_in_r2scan_ev": 10.6, "correction_included_in_hse06_ev": 0.13, "bonds_of_the_added_C": "Ti at 1.99, Ti at 2.06, Sr at 2.93, Sr at 3.00 Å", "atoms_with_most_spin": [{"atom": "C105", "spin": 0.75}], "unpaired_electrons_tried_in_either_method": [1], "starts": {"HSE06": 1, "r²SCAN": 20}, "largest_force_ev_per_angstrom": 0.025, "relaxed_positions_of_atoms_that_moved_over_0.15_angstrom": {"O2": [10.31, 4.28, 7.17], "O5": [8.18, 11.45, 3.13], "O8": [5.89, 0.76, 9.52], "O11": [1.8, 10.88, 7.2], "O12": [8.98, 8.68, 3.19], "O20": [3.74, 1.42, 7.71], "O26": [6.78, 8.76, 7.95], "O27": [6.68, 1.21, 5.7], "O28": [1.4, 7.42, 11.36], "O30": [3.24, 5.87, 9.51], "O32": [2.69, 9.76, 2.37], "O45": [4.95, 3.58, 9.38], "O47": [1.09, 7.21, 8.61], "O48": [-0.03, 8.78, 6.69], "O50": [1.16, 10.91, 4.68], "O51": [1.32, 3.09, 7.48], "O52": [10.06, 10.74, 5.3], "O56": [7.21, 9.89, 5.22], "O61": [5.57, 6.03, 7.51], "Sr63": [5.64, 11.11, 3.82], "Sr65": [11.07, 0.76, 3.48], "Sr69": [3.3, 4.53, 7.4], "Sr71": [0.52, 4.11, 5.17], "Sr72": [6.35, 2.65, 1.91], "Sr74": [2.83, 0.86, 5.47], "Sr75": [4.79, 7.79, 9.33], "Sr78": [8.56, 5.66, 10.99], "Ti85": [1.5, 7.56, 6.92], "Ti86": [4.46, 1.83, 9.26], "Ti91": [11.24, 3.6, 8.57], "Ti93": [11.47, 10.54, 6.5], "Ti97": [8.66, 10.2, 4.27], "Ti98": [2.17, 8.43, 0.8], "Ti102": [1.61, 5.9, 10.23], "C105": [11.31, 4.85, 10.11]}}, {"charge": "−2", "unpaired_electrons": 0, "lowest_of_the_charges_tried_at_fermi_levels": "above 3.84 eV", "formation_energy_in_r2scan_ev": 13.41, "correction_included_in_hse06_ev": 0.41, "bonds_of_the_added_C": "Ti at 1.86, Ti at 2.02, Sr at 2.70, Sr at 2.70 Å", "other_minima": [{"uncorrected_energy_over_this_in_hse06_ev": 0.07, "unpaired_electrons": 0}, {"uncorrected_energy_over_this_in_hse06_ev": 0.83, "unpaired_electrons": 2, "carriers": "some trapped elsewhere in the film"}], "unpaired_electrons_tried_in_either_method": [0, 2], "starts": {"HSE06": 3, "r²SCAN": 13}, "largest_force_ev_per_angstrom": 0.044, "relaxed_positions_of_atoms_that_moved_over_0.15_angstrom": {"O5": [8.57, 11.57, 3.12], "O27": [6.87, 1.33, 5.92], "O30": [1.72, 4.13, 8.94], "O39": [3.36, 8.31, 7.12], "O44": [3.87, 3.06, 5.17], "O47": [1.52, 7.0, 8.72], "O48": [0.08, 8.64, 6.96], "O51": [1.13, 2.68, 6.84], "O52": [9.89, 10.3, 5.51], "O57": [5.22, 1.42, 3.68], "Sr68": [1.47, 0.99, 8.74], "Sr69": [3.24, 4.22, 7.19], "Sr71": [0.37, 4.15, 5.15], "Sr74": [2.47, 1.07, 5.6], "Sr78": [8.43, 5.64, 10.98], "Sr79": [11.2, 8.57, 9.9], "Ti87": [3.24, 3.47, 3.48], "Ti91": [11.37, 3.73, 8.68], "Ti96": [5.74, 2.39, 5.11], "Ti102": [1.26, 5.46, 10.13], "C105": [10.93, 4.89, 10.28]}}]}